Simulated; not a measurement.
{"material": "amorphous Zr₀.₇Lu₀.₃O₁.₈₅ on GaN", "family": "amorphous insulators on GaN and silicon carbide", "design": {"channel": "GaN", "host": "Zr", "guest": "Lu", "share": 0.3, "nitrogen": 0}, "what": "one periodic stack of amorphous Zr₀.₇Lu₀.₃O₁.₈₅ and GaN(0001), with two interfaces", "formula": "Ga120Lu12Zr28H18N120O83", "method": "Quenched from the melt with the learned potential PET-MAD, and partly relaxed in r²SCAN with the channel's inner planes held. The barriers use this stack's line-up, HSE06 edges for the channel, and dielectric-dependent PBE0 edges for the vibrating glass. The channel is two mirrored halves, whose backs are capped with hydrogen and face each other across a gap.", "check_against_measurements": {"summary": "Barriers for holes were compared with 18 photoemission values from three groups, mostly of simple oxides on GaN. A change of insulator within one group's values was 0.63 eV off, against 1.03 eV for predicting no change, but among the metal oxides alone it was hardly better than predicting no change. Barriers for electrons failed the same check (1.6 eV off, no better than no change), and oxynitrides, the interface's own dipole and the other properties are unchecked.", "properties": {"barrier for holes": {"bar": "missed, with an error in a change of 0.63 eV, where 0.5 was allowed and predicting no change gives 1.03", "least_change_taken_as_resolved": "0.65 eV"}}, "failed": {"barrier for electrons": "an error in a change of 1.63 eV, against a bar of 0.50 and 1.60 for predicting no change"}}, "known_limit": "Against 12 measured cases on GaN and SiC, ten of this method's conduction edges were within about 0.8 eV, as often high as low. MgO's was about 3 eV too low, and that of an oxide of Al and Ti 1.5 eV too high. So a change in the barrier for electrons between insulators was no better than predicting none.", "caveats": ["By our own rule, a cell is partly crystallised if its cations' strongest Bragg peak is over half a perfect crystal's. Glassy ones have 0.15 to 0.4 of it, and some lie between.", "The hybrid's gaps of these glasses can miss those of real films by about 2 eV either way. Silica's is 9.9 eV against a measured 8.9 (Afanas'ev and Stesmans, 2000), and MgO's barriers on GaN are 2.3 eV for holes and 0.1 for electrons, against a measured 1.2 and 2.8 (Supardan and colleagues, 2019)."], "against_photoemission": "This very pair wasn't compared. In the check's ZrO₂ on GaN, the insulator's conduction edge over the channel's valence edge is 0.32 eV below one group's measured value, and the barrier for holes is 0.75 eV above one group's measured value. This design may miss by another amount.", "quench_ps": 13.8, "partly_crystallised": false, "strongest_bragg_peak_of_the_cations": 0.263, "barriers_ev": {"electrons": 1.377, "holes": 1.116}, "r2scan_gap_at_one_k_point_ev": 2.367, "largest_force_left_ev_angstrom": 0.098, "structure_from_learned_potential": {"lattice_angstrom": [[9.567, 5.524, 0.0], [-9.567, 5.524, 0.0], [0.0, 0.0, 45.562]], "sites_fractional": [["Ga", 0.9996, 0.4947, 0.6158], ["Ga", 0.1579, 0.8269, 0.6166], ["Ga", 0.0025, 0.0001, 0.6139], ["Ga", 0.1693, 0.3275, 0.6172], ["Ga", 0.3337, 0.6648, 0.6134], ["Ga", 0.3342, 0.1593, 0.6158], ["Ga", 0.498, 0.4956, 0.6176], ["Ga", 0.6613, 0.8247, 0.6147], ["Ga", 0.5014, 0.9939, 0.615], ["Ga", 0.6664, 0.3282, 0.6186], ["Ga", 0.8277, 0.6593, 0.6144], ["Ga", 0.8328, 0.1647, 0.6154], ["N", 0.1643, 0.6637, 0.6019], ["N", 0.3302, 0.9903, 0.6023], ["N", 0.1705, 0.1633, 0.6008], ["N", 0.3332, 0.496, 0.6021], ["N", 0.4998, 0.8299, 0.6001], ["N", 0.5007, 0.33, 0.6035], ["N", 0.6618, 0.6599, 0.6012], ["N", 0.8309, 0.9954, 0.6024], ["N", 0.6661, 0.1652, 0.6018], ["N", 0.8315, 0.4937, 0.6022], ["N", 0.9946, 0.8284, 0.6012], ["N", 0.0026, 0.3284, 0.6022], ["Ga", 0.1661, 0.6666, 0.5589], ["Ga", 0.3326, 0.9984, 0.5592], ["Ga", 0.1677, 0.1668, 0.5585], ["Ga", 0.3335, 0.4987, 0.5591], ["Ga", 0.5002, 0.8333, 0.5579], ["Ga", 0.5007, 0.3333, 0.5598], ["Ga", 0.6656, 0.6655, 0.5586], ["Ga", 0.8329, 0.9995, 0.559], ["Ga", 0.6667, 0.1673, 0.559], ["Ga", 0.8327, 0.4984, 0.5592], ["Ga", 0.9996, 0.8326, 0.5586], ["Ga", 0.001, 0.3328, 0.5592], ["N", 0.0, 0.5, 0.5448], ["N", 0.1667, 0.8333, 0.5448], ["N", 0.0, 0.0, 0.5448], ["N", 0.1667, 0.3333, 0.5448], ["N", 0.3333, 0.6667, 0.5448], ["N", 0.3333, 0.1667, 0.5448], ["N", 0.5, 0.5, 0.5448], ["N", 0.6667, 0.8333, 0.5448], ["N", 0.5, 0.0, 0.5448], ["N", 0.6667, 0.3333, 0.5448], ["N", 0.8333, 0.6667, 0.5448], ["N", 0.8333, 0.1667, 0.5448], ["Ga", 0.0, 0.5, 0.5018], ["Ga", 0.1667, 0.8333, 0.5018], ["Ga", 0.0, 0.0, 0.5018], ["Ga", 0.1667, 0.3333, 0.5018], ["Ga", 0.3333, 0.6667, 0.5018], ["Ga", 0.3333, 0.1667, 0.5018], ["Ga", 0.5, 0.5, 0.5018], ["Ga", 0.6667, 0.8333, 0.5018], ["Ga", 0.5, 0.0, 0.5018], ["Ga", 0.6667, 0.3333, 0.5018], ["Ga", 0.8333, 0.6667, 0.5018], ["Ga", 0.8333, 0.1667, 0.5018], ["N", 0.1667, 0.6667, 0.4878], ["N", 0.3333, 1.0, 0.4878], ["N", 0.1667, 0.1667, 0.4878], ["N", 0.3333, 0.5, 0.4878], ["N", 0.5, 0.8333, 0.4878], ["N", 0.5, 0.3333, 0.4878], ["N", 0.6667, 0.6667, 0.4878], ["N", 0.8333, 1.0, 0.4878], ["N", 0.6667, 0.1667, 0.4878], ["N", 0.8333, 0.5, 0.4878], ["N", 0.0, 0.8333, 0.4878], ["N", 1.0, 0.3333, 0.4878], ["Ga", 0.1667, 0.6667, 0.4448], ["Ga", 0.3333, 1.0, 0.4448], ["Ga", 0.1667, 0.1667, 0.4448], ["Ga", 0.3333, 0.5, 0.4448], ["Ga", 0.5, 0.8333, 0.4448], ["Ga", 0.5, 0.3333, 0.4448], ["Ga", 0.6667, 0.6667, 0.4448], ["Ga", 0.8333, 1.0, 0.4448], ["Ga", 0.6667, 0.1667, 0.4448], ["Ga", 0.8333, 0.5, 0.4448], ["Ga", 0.0, 0.8333, 0.4448], ["Ga", 1.0, 0.3333, 0.4448], ["N", 0.0, 0.5, 0.4308], ["N", 0.1667, 0.8333, 0.4308], ["N", 0.0, 0.0, 0.4308], ["N", 0.1667, 0.3333, 0.4308], ["N", 0.3333, 0.6667, 0.4308], ["N", 0.3333, 0.1667, 0.4308], ["N", 0.5, 0.5, 0.4308], ["N", 0.6667, 0.8333, 0.4308], ["N", 0.5, 0.0, 0.4308], ["N", 0.6667, 0.3333, 0.4308], ["N", 0.8333, 0.6667, 0.4308], ["N", 0.8333, 0.1667, 0.4308], ["Ga", 0.0, 0.5, 0.3878], ["Ga", 0.1667, 0.8333, 0.3878], ["Ga", 0.0, 0.0, 0.3878], ["Ga", 0.1667, 0.3333, 0.3878], ["Ga", 0.3333, 0.6667, 0.3878], ["Ga", 0.3333, 0.1667, 0.3878], ["Ga", 0.5, 0.5, 0.3878], ["Ga", 0.6667, 0.8333, 0.3878], ["Ga", 0.5, 0.0, 0.3878], ["Ga", 0.6667, 0.3333, 0.3878], ["Ga", 0.8333, 0.6667, 0.3878], ["Ga", 0.8333, 0.1667, 0.3878], ["N", 0.1667, 0.6667, 0.3738], ["N", 0.3333, 1.0, 0.3738], ["N", 0.1667, 0.1667, 0.3738], ["N", 0.3333, 0.5, 0.3738], ["N", 0.5, 0.8333, 0.3738], ["N", 0.5, 0.3333, 0.3738], ["N", 0.6667, 0.6667, 0.3738], ["N", 0.8333, 1.0, 0.3738], ["N", 0.6667, 0.1667, 0.3738], ["N", 0.8333, 0.5, 0.3738], ["N", 0.0, 0.8333, 0.3738], ["N", 1.0, 0.3333, 0.3738], ["H", 0.3333, 1.0, 0.3514], ["H", 0.1667, 0.1667, 0.3514], ["H", 0.3333, 0.5, 0.3514], ["H", 0.5, 0.8333, 0.3514], ["H", 0.6667, 0.6667, 0.3514], ["H", 0.6667, 0.1667, 0.3514], ["H", 0.8333, 0.5, 0.3514], ["H", 0.0, 0.8333, 0.3514], ["H", 1.0, 0.3333, 0.3514], ["Ga", 0.9983, 0.503, 0.9992], ["Ga", 0.1684, 0.8368, 0.0013], ["Ga", 0.0064, 0.0107, 0.0002], ["Ga", 0.1728, 0.3429, 0.0012], ["Ga", 0.3354, 0.6712, 0.9995], ["Ga", 0.337, 0.1733, 0.0016], ["Ga", 0.5051, 0.5113, 0.0016], ["Ga", 0.6728, 0.8408, 0.9989], ["Ga", 0.5055, 0.0052, 0.0011], ["Ga", 0.67, 0.3416, 0.9996], ["Ga", 0.8373, 0.6742, 1.0], ["Ga", 0.838, 0.1739, 0.0004], ["N", 0.1668, 0.6684, 0.0137], ["N", 0.3379, 0.0047, 0.0143], ["N", 0.171, 0.1742, 0.0145], ["N", 0.3368, 0.5076, 0.015], ["N", 0.5046, 0.8378, 0.0134], ["N", 0.5039, 0.3409, 0.0142], ["N", 0.6733, 0.6769, 0.0145], ["N", 0.837, 0.0064, 0.0138], ["N", 0.6706, 0.174, 0.0136], ["N", 0.8352, 0.5069, 0.014], ["N", 0.0046, 0.8424, 0.0141], ["N", 0.0025, 0.3397, 0.0141], ["Ga", 0.1666, 0.6662, 0.0567], ["Ga", 0.334, 0.0004, 0.0572], ["Ga", 0.167, 0.1674, 0.0573], ["Ga", 0.3338, 0.5011, 0.0574], ["Ga", 0.5007, 0.8333, 0.0567], ["Ga", 0.501, 0.3346, 0.057], ["Ga", 0.668, 0.6684, 0.0571], ["Ga", 0.8336, 0.0004, 0.0568], ["Ga", 0.6675, 0.168, 0.0569], ["Ga", 0.8338, 0.501, 0.0568], ["Ga", 0.0005, 0.8345, 0.0569], ["Ga", 0.0003, 0.3344, 0.0569], ["N", 0.0, 0.5, 0.0711], ["N", 0.1667, 0.8333, 0.0711], ["N", 0.0, 0.0, 0.0711], ["N", 0.1667, 0.3333, 0.0711], ["N", 0.3333, 0.6667, 0.0711], ["N", 0.3333, 0.1667, 0.0711], ["N", 0.5, 0.5, 0.0711], ["N", 0.6667, 0.8333, 0.0711], ["N", 0.5, 0.0, 0.0711], ["N", 0.6667, 0.3333, 0.0711], ["N", 0.8333, 0.6667, 0.0711], ["N", 0.8333, 0.1667, 0.0711], ["Ga", 0.0, 0.5, 0.114], ["Ga", 0.1667, 0.8333, 0.114], ["Ga", 0.0, 0.0, 0.114], ["Ga", 0.1667, 0.3333, 0.114], ["Ga", 0.3333, 0.6667, 0.114], ["Ga", 0.3333, 0.1667, 0.114], ["Ga", 0.5, 0.5, 0.114], ["Ga", 0.6667, 0.8333, 0.114], ["Ga", 0.5, 0.0, 0.114], ["Ga", 0.6667, 0.3333, 0.114], ["Ga", 0.8333, 0.6667, 0.114], ["Ga", 0.8333, 0.1667, 0.114], ["N", 0.1667, 0.6667, 0.1281], ["N", 0.3333, 1.0, 0.1281], ["N", 0.1667, 0.1667, 0.1281], ["N", 0.3333, 0.5, 0.1281], ["N", 0.5, 0.8333, 0.1281], ["N", 0.5, 0.3333, 0.1281], ["N", 0.6667, 0.6667, 0.1281], ["N", 0.8333, 1.0, 0.1281], ["N", 0.6667, 0.1667, 0.1281], ["N", 0.8333, 0.5, 0.1281], ["N", 0.0, 0.8333, 0.1281], ["N", 1.0, 0.3333, 0.1281], ["Ga", 0.1667, 0.6667, 0.171], ["Ga", 0.3333, 1.0, 0.171], ["Ga", 0.1667, 0.1667, 0.171], ["Ga", 0.3333, 0.5, 0.171], ["Ga", 0.5, 0.8333, 0.171], ["Ga", 0.5, 0.3333, 0.171], ["Ga", 0.6667, 0.6667, 0.171], ["Ga", 0.8333, 1.0, 0.171], ["Ga", 0.6667, 0.1667, 0.171], ["Ga", 0.8333, 0.5, 0.171], ["Ga", 0.0, 0.8333, 0.171], ["Ga", 1.0, 0.3333, 0.171], ["N", 0.0, 0.5, 0.1851], ["N", 0.1667, 0.8333, 0.1851], ["N", 0.0, 0.0, 0.1851], ["N", 0.1667, 0.3333, 0.1851], ["N", 0.3333, 0.6667, 0.1851], ["N", 0.3333, 0.1667, 0.1851], ["N", 0.5, 0.5, 0.1851], ["N", 0.6667, 0.8333, 0.1851], ["N", 0.5, 0.0, 0.1851], ["N", 0.6667, 0.3333, 0.1851], ["N", 0.8333, 0.6667, 0.1851], ["N", 0.8333, 0.1667, 0.1851], ["Ga", 0.0, 0.5, 0.228], ["Ga", 0.1667, 0.8333, 0.228], ["Ga", 0.0, 0.0, 0.228], ["Ga", 0.1667, 0.3333, 0.228], ["Ga", 0.3333, 0.6667, 0.228], ["Ga", 0.3333, 0.1667, 0.228], ["Ga", 0.5, 0.5, 0.228], ["Ga", 0.6667, 0.8333, 0.228], ["Ga", 0.5, 0.0, 0.228], ["Ga", 0.6667, 0.3333, 0.228], ["Ga", 0.8333, 0.6667, 0.228], ["Ga", 0.8333, 0.1667, 0.228], ["N", 0.1667, 0.6667, 0.2421], ["N", 0.3333, 1.0, 0.2421], ["N", 0.1667, 0.1667, 0.2421], ["N", 0.3333, 0.5, 0.2421], ["N", 0.5, 0.8333, 0.2421], ["N", 0.5, 0.3333, 0.2421], ["N", 0.6667, 0.6667, 0.2421], ["N", 0.8333, 1.0, 0.2421], ["N", 0.6667, 0.1667, 0.2421], ["N", 0.8333, 0.5, 0.2421], ["N", 0.0, 0.8333, 0.2421], ["N", 1.0, 0.3333, 0.2421], ["H", 0.3333, 1.0, 0.2644], ["H", 0.1667, 0.1667, 0.2644], ["H", 0.3333, 0.5, 0.2644], ["H", 0.5, 0.8333, 0.2644], ["H", 0.6667, 0.6667, 0.2644], ["H", 0.6667, 0.1667, 0.2644], ["H", 0.8333, 0.5, 0.2644], ["H", 0.0, 0.8333, 0.2644], ["H", 1.0, 0.3333, 0.2644], ["O", 0.5573, 0.5779, 0.7889], ["O", 0.0034, 0.4873, 0.6561], ["Zr", 0.6327, 0.5739, 0.876], ["O", 0.7451, 0.8562, 0.8222], ["O", 0.2657, 0.961, 0.8011], ["Zr", 0.9443, 0.9755, 0.7398], ["Zr", 0.9129, 0.2839, 0.8657], ["O", 0.1729, 0.2524, 0.8989], ["O", 0.5273, 0.7868, 0.7712], ["O", 0.0925, 0.7423, 0.7572], ["Zr", 0.6789, 0.0348, 0.9302], ["O", 0.8243, 0.1612, 0.6564], ["O", 0.0187, 0.0221, 0.853], ["O", 0.6682, 0.1946, 0.9099], ["Zr", 0.7088, 0.985, 0.6802], ["Zr", 0.3434, 0.0031, 0.9396], ["Lu", 0.3906, 0.8333, 0.8718], ["Zr", 0.1936, 0.1572, 0.6809], ["O", 0.504, 0.6515, 0.8565], ["O", 0.3431, 0.1342, 0.6565], ["O", 0.013, 0.4506, 0.7649], ["O", 0.2789, 0.858, 0.9085], ["O", 0.4565, 0.5032, 0.9063], ["O", 0.5136, 0.0111, 0.959], ["O", 0.095, 0.9615, 0.7085], ["O", 0.8072, 0.5355, 0.782], ["Lu", 0.3499, 0.3187, 0.7437], ["O", 0.439, 0.0079, 0.7625], ["Zr", 0.3072, 0.4688, 0.873], ["O", 0.6649, 0.1094, 0.7908], ["O", 0.6743, 0.5227, 0.8319], ["O", 0.9021, 0.3107, 0.8189], ["Zr", 0.461, 0.6369, 0.6824], ["O", 0.319, 0.8913, 0.703], ["Zr", 0.4539, 0.0739, 0.6863], ["O", 0.6343, 0.8102, 0.6556], ["O", 0.6731, 0.3604, 0.9589], ["O", 0.5524, 0.8786, 0.9049], ["O", 0.2838, 0.5619, 0.7061], ["O", 0.8324, 0.7335, 0.8581], ["O", 0.5763, 0.7988, 0.7133], ["Zr", 0.8239, 0.9183, 0.8677], ["O", 0.3314, 0.4538, 0.8256], ["Zr", 0.4635, 0.3791, 0.8176], ["Lu", 0.1861, 0.6768, 0.6811], ["Lu", 0.4915, 0.3659, 0.937], ["O", 0.5131, 0.5337, 0.962], ["O", 1.0, 0.8453, 0.8093], ["O", 0.1099, 0.7962, 0.6569], ["O", 0.9738, 0.5941, 0.9041], ["Zr", 0.7928, 0.4117, 0.817], ["O", 0.0279, 0.0059, 0.6544], ["O", 0.8067, 0.6558, 0.6548], ["Zr", 0.7981, 0.7101, 0.8079], ["Zr", 0.6078, 0.6894, 0.7484], ["O", 0.1911, 0.8072, 0.853], ["O", 0.1959, 0.3024, 0.6558], ["O", 0.0505, 0.1774, 0.8032], ["O", 0.7763, 0.3543, 0.8633], ["Zr", 0.0266, 0.2181, 0.9348], ["O", 0.2826, 0.1584, 0.8423], ["O", 0.3624, 0.2443, 0.786], ["O", 0.3356, 0.6758, 0.9591], ["O", 0.8488, 0.9343, 0.6994], ["Zr", 0.5599, 0.2391, 0.8737], ["Zr", 0.1146, 0.4087, 0.7299], ["Lu", 0.1264, 0.4032, 0.8027], ["Zr", 0.0104, 0.7261, 0.8714], ["O", 0.1126, 0.3957, 0.8555], ["O", 0.5754, 0.262, 0.8234], ["O", 0.0321, 0.9011, 0.9014], ["O", 0.9809, 0.5034, 0.9584], ["O", 0.1224, 0.0426, 0.7626], ["O", 0.8521, 0.7092, 0.9603], ["O", 0.0324, 0.5306, 0.7102], ["Zr", 0.8598, 0.3429, 0.6849], ["O", 0.4776, 0.0512, 0.8589], ["O", 0.0045, 0.0359, 0.9588], ["O", 0.7614, 0.4033, 0.7155], ["O", 0.8012, 0.0828, 0.8544], ["O", 0.2521, 0.631, 0.8081], ["O", 0.1848, 0.8423, 0.9607], ["Zr", 0.1895, 0.0976, 0.8811], ["O", 0.8427, 0.177, 0.959], ["O", 0.6339, 0.0874, 0.7062], ["O", 0.5245, 0.9927, 0.655], ["O", 0.3478, 0.1726, 0.961], ["Lu", 0.4966, 0.6833, 0.9316], ["O", 0.4696, 0.3732, 0.864], ["Zr", 0.1438, 0.0604, 0.8081], ["O", 0.5073, 0.5081, 0.6592], ["Lu", 0.135, 0.7404, 0.8049], ["O", 0.953, 0.5946, 0.8335], ["O", 0.6745, 0.3287, 0.66], ["O", 0.8079, 0.7874, 0.7622], ["Lu", 0.6087, 0.9935, 0.7494], ["O", 0.9352, 0.2577, 0.711], ["O", 0.9564, 0.3322, 0.9101], ["Lu", 0.8273, 0.079, 0.8055], ["Zr", 0.8225, 0.4079, 0.9268], ["O", 0.3815, 0.1543, 0.9048], ["O", 0.6688, 0.4435, 0.9045], ["O", 0.6868, 0.8609, 0.9571], ["Lu", 0.2436, 0.9529, 0.7436], ["O", 0.3414, 0.6726, 0.6539], ["O", 0.1667, 0.3463, 0.961], ["O", 0.7169, 0.7519, 0.9038], ["O", 0.4725, 0.8681, 0.8254], ["Lu", 0.1672, 0.6575, 0.9324], ["Zr", 0.4758, 0.0456, 0.8089], ["Zr", 0.9222, 0.5617, 0.743], ["O", 0.5253, 0.5204, 0.7205], ["Lu", 0.6753, 0.4989, 0.6867], ["O", 0.1672, 0.2477, 0.7176], ["Zr", 0.8735, 0.8571, 0.9351], ["Zr", 0.9559, 0.8219, 0.6786], ["O", 0.2455, 0.4197, 0.7632], ["Zr", 0.4525, 0.6852, 0.8112], ["O", 0.3714, 0.1728, 0.7136], ["O", 0.8584, 0.0323, 0.9097], ["O", 0.8636, 0.6757, 0.7119], ["O", 0.2911, 0.6159, 0.8963], ["O", 0.8282, 0.043, 0.758]]}, "structure_after_r2scan": {"lattice_angstrom": [[9.567, 5.524, 0.0], [-9.567, 5.524, 0.0], [0.0, 0.0, 45.562]], "sites_fractional": [["Ga", 0.0007, 0.4961, 0.6156], ["Ga", 0.1599, 0.8281, 0.616], ["Ga", 0.0039, 0.0022, 0.6133], ["Ga", 0.1703, 0.3284, 0.617], ["Ga", 0.3343, 0.666, 0.6134], ["Ga", 0.335, 0.1608, 0.6164], ["Ga", 0.4986, 0.4973, 0.6173], ["Ga", 0.6617, 0.8269, 0.6152], ["Ga", 0.5013, 0.9961, 0.6153], ["Ga", 0.6675, 0.3304, 0.6186], ["Ga", 0.8285, 0.6604, 0.6141], ["Ga", 0.833, 0.166, 0.6153], ["N", 0.1653, 0.6646, 0.6016], ["N", 0.3309, 0.9927, 0.6023], ["N", 0.1722, 0.165, 0.6006], ["N", 0.3339, 0.4974, 0.602], ["N", 0.5005, 0.8317, 0.6003], ["N", 0.5012, 0.3314, 0.6035], ["N", 0.6627, 0.6623, 0.6013], ["N", 0.8314, 0.9969, 0.6024], ["N", 0.6665, 0.1667, 0.6018], ["N", 0.8325, 0.4951, 0.602], ["N", 0.9957, 0.8295, 0.601], ["N", 0.0032, 0.3295, 0.6022], ["Ga", 0.1662, 0.6666, 0.5588], ["Ga", 0.3329, 0.999, 0.5593], ["Ga", 0.1682, 0.1673, 0.5585], ["Ga", 0.3335, 0.499, 0.5592], ["Ga", 0.5003, 0.8337, 0.5582], ["Ga", 0.5006, 0.3333, 0.5599], ["Ga", 0.6656, 0.6659, 0.5587], ["Ga", 0.8327, 0.9996, 0.559], ["Ga", 0.6666, 0.1674, 0.5591], ["Ga", 0.8328, 0.4986, 0.5591], ["Ga", 0.9996, 0.8327, 0.5585], ["Ga", 0.0011, 0.3329, 0.5592], ["N", 0.0, 0.5, 0.5448], ["N", 0.1667, 0.8333, 0.5448], ["N", 0.0, 0.0, 0.5448], ["N", 0.1667, 0.3333, 0.5448], ["N", 0.3333, 0.6667, 0.5448], ["N", 0.3333, 0.1667, 0.5448], ["N", 0.5, 0.5, 0.5448], ["N", 0.6667, 0.8333, 0.5448], ["N", 0.5, 0.0, 0.5448], ["N", 0.6667, 0.3333, 0.5448], ["N", 0.8333, 0.6667, 0.5448], ["N", 0.8333, 0.1667, 0.5448], ["Ga", 0.0, 0.5, 0.5018], ["Ga", 0.1667, 0.8333, 0.5018], ["Ga", 0.0, 0.0, 0.5018], ["Ga", 0.1667, 0.3333, 0.5018], ["Ga", 0.3333, 0.6667, 0.5018], ["Ga", 0.3333, 0.1667, 0.5018], ["Ga", 0.5, 0.5, 0.5018], ["Ga", 0.6667, 0.8333, 0.5018], ["Ga", 0.5, 0.0, 0.5018], ["Ga", 0.6667, 0.3333, 0.5018], ["Ga", 0.8333, 0.6667, 0.5018], ["Ga", 0.8333, 0.1667, 0.5018], ["N", 0.1667, 0.6667, 0.4878], ["N", 0.3333, 1.0, 0.4878], ["N", 0.1667, 0.1667, 0.4878], ["N", 0.3333, 0.5, 0.4878], ["N", 0.5, 0.8333, 0.4878], ["N", 0.5, 0.3333, 0.4878], ["N", 0.6667, 0.6667, 0.4878], ["N", 0.8333, 1.0, 0.4878], ["N", 0.6667, 0.1667, 0.4878], ["N", 0.8333, 0.5, 0.4878], ["N", 0.0, 0.8333, 0.4878], ["N", 1.0, 0.3333, 0.4878], ["Ga", 0.1667, 0.6667, 0.4448], ["Ga", 0.3333, 1.0, 0.4448], ["Ga", 0.1667, 0.1667, 0.4448], ["Ga", 0.3333, 0.5, 0.4448], ["Ga", 0.5, 0.8333, 0.4448], ["Ga", 0.5, 0.3333, 0.4448], ["Ga", 0.6667, 0.6667, 0.4448], ["Ga", 0.8333, 1.0, 0.4448], ["Ga", 0.6667, 0.1667, 0.4448], ["Ga", 0.8333, 0.5, 0.4448], ["Ga", 0.0, 0.8333, 0.4448], ["Ga", 1.0, 0.3333, 0.4448], ["N", 0.0, 0.5, 0.4308], ["N", 0.1667, 0.8333, 0.4308], ["N", 0.0, 0.0, 0.4308], ["N", 0.1667, 0.3333, 0.4308], ["N", 0.3333, 0.6667, 0.4308], ["N", 0.3333, 0.1667, 0.4308], ["N", 0.5, 0.5, 0.4308], ["N", 0.6667, 0.8333, 0.4308], ["N", 0.5, 0.0, 0.4308], ["N", 0.6667, 0.3333, 0.4308], ["N", 0.8333, 0.6667, 0.4308], ["N", 0.8333, 0.1667, 0.4308], ["Ga", 0.0, 0.5, 0.3878], ["Ga", 0.1667, 0.8333, 0.3878], ["Ga", 0.0, 0.0, 0.3878], ["Ga", 0.1667, 0.3333, 0.3878], ["Ga", 0.3333, 0.6667, 0.3878], ["Ga", 0.3333, 0.1667, 0.3878], ["Ga", 0.5, 0.5, 0.3878], ["Ga", 0.6667, 0.8333, 0.3878], ["Ga", 0.5, 0.0, 0.3878], ["Ga", 0.6667, 0.3333, 0.3878], ["Ga", 0.8333, 0.6667, 0.3878], ["Ga", 0.8333, 0.1667, 0.3878], ["N", 0.1667, 0.6667, 0.3738], ["N", 0.3333, 1.0, 0.3738], ["N", 0.1667, 0.1667, 0.3738], ["N", 0.3333, 0.5, 0.3738], ["N", 0.5, 0.8333, 0.3738], ["N", 0.5, 0.3333, 0.3738], ["N", 0.6667, 0.6667, 0.3738], ["N", 0.8333, 1.0, 0.3738], ["N", 0.6667, 0.1667, 0.3738], ["N", 0.8333, 0.5, 0.3738], ["N", 0.0, 0.8333, 0.3738], ["N", 1.0, 0.3333, 0.3738], ["H", 0.3333, 1.0, 0.3514], ["H", 0.1667, 0.1667, 0.3514], ["H", 0.3333, 0.5, 0.3514], ["H", 0.5, 0.8333, 0.3514], ["H", 0.6667, 0.6667, 0.3514], ["H", 0.6667, 0.1667, 0.3514], ["H", 0.8333, 0.5, 0.3514], ["H", 0.0, 0.8333, 0.3514], ["H", 1.0, 0.3333, 0.3514], ["Ga", 0.9948, 0.4991, 0.9989], ["Ga", 0.1658, 0.834, 0.0014], ["Ga", 0.0026, 0.0066, 0.9997], ["Ga", 0.1691, 0.3389, 0.0005], ["Ga", 0.3315, 0.6678, 0.9996], ["Ga", 0.334, 0.1691, 0.0017], ["Ga", 0.5018, 0.5078, 0.0015], ["Ga", 0.6688, 0.8369, 0.999], ["Ga", 0.5026, 0.0019, 0.0012], ["Ga", 0.667, 0.3384, 0.9996], ["Ga", 0.8344, 0.6706, 0.0001], ["Ga", 0.8347, 0.17, 0.0001], ["N", 0.1632, 0.6651, 0.0138], ["N", 0.3354, 0.0014, 0.0146], ["N", 0.1678, 0.1705, 0.0143], ["N", 0.3331, 0.5039, 0.0148], ["N", 0.5012, 0.8344, 0.0136], ["N", 0.501, 0.3378, 0.0143], ["N", 0.6701, 0.6735, 0.0145], ["N", 0.8341, 0.003, 0.0138], ["N", 0.6682, 0.1712, 0.0136], ["N", 0.8326, 0.5037, 0.0141], ["N", 0.0018, 0.8395, 0.014], ["N", 0.9996, 0.3362, 0.014], ["Ga", 0.166, 0.6657, 0.0567], ["Ga", 0.3337, 0.0, 0.0573], ["Ga", 0.1664, 0.167, 0.0571], ["Ga", 0.3331, 0.5005, 0.0572], ["Ga", 0.5003, 0.8329, 0.0567], ["Ga", 0.5006, 0.3342, 0.057], ["Ga", 0.6675, 0.6681, 0.057], ["Ga", 0.8332, 0.0001, 0.0567], ["Ga", 0.6672, 0.1677, 0.0568], ["Ga", 0.8335, 0.5006, 0.0568], ["Ga", 0.0, 0.8343, 0.0568], ["Ga", 0.9999, 0.334, 0.0567], ["N", 0.0, 0.5, 0.0711], ["N", 0.1667, 0.8333, 0.0711], ["N", 0.0, 0.0, 0.0711], ["N", 0.1667, 0.3333, 0.0711], ["N", 0.3333, 0.6667, 0.0711], ["N", 0.3333, 0.1667, 0.0711], ["N", 0.5, 0.5, 0.0711], ["N", 0.6667, 0.8333, 0.0711], ["N", 0.5, 0.0, 0.0711], ["N", 0.6667, 0.3333, 0.0711], ["N", 0.8333, 0.6667, 0.0711], ["N", 0.8333, 0.1667, 0.0711], ["Ga", 0.0, 0.5, 0.114], ["Ga", 0.1667, 0.8333, 0.114], ["Ga", 0.0, 0.0, 0.114], ["Ga", 0.1667, 0.3333, 0.114], ["Ga", 0.3333, 0.6667, 0.114], ["Ga", 0.3333, 0.1667, 0.114], ["Ga", 0.5, 0.5, 0.114], ["Ga", 0.6667, 0.8333, 0.114], ["Ga", 0.5, 0.0, 0.114], ["Ga", 0.6667, 0.3333, 0.114], ["Ga", 0.8333, 0.6667, 0.114], ["Ga", 0.8333, 0.1667, 0.114], ["N", 0.1667, 0.6667, 0.1281], ["N", 0.3333, 1.0, 0.1281], ["N", 0.1667, 0.1667, 0.1281], ["N", 0.3333, 0.5, 0.1281], ["N", 0.5, 0.8333, 0.1281], ["N", 0.5, 0.3333, 0.1281], ["N", 0.6667, 0.6667, 0.1281], ["N", 0.8333, 1.0, 0.1281], ["N", 0.6667, 0.1667, 0.1281], ["N", 0.8333, 0.5, 0.1281], ["N", 0.0, 0.8333, 0.1281], ["N", 1.0, 0.3333, 0.1281], ["Ga", 0.1667, 0.6667, 0.171], ["Ga", 0.3333, 1.0, 0.171], ["Ga", 0.1667, 0.1667, 0.171], ["Ga", 0.3333, 0.5, 0.171], ["Ga", 0.5, 0.8333, 0.171], ["Ga", 0.5, 0.3333, 0.171], ["Ga", 0.6667, 0.6667, 0.171], ["Ga", 0.8333, 1.0, 0.171], ["Ga", 0.6667, 0.1667, 0.171], ["Ga", 0.8333, 0.5, 0.171], ["Ga", 0.0, 0.8333, 0.171], ["Ga", 1.0, 0.3333, 0.171], ["N", 0.0, 0.5, 0.1851], ["N", 0.1667, 0.8333, 0.1851], ["N", 0.0, 0.0, 0.1851], ["N", 0.1667, 0.3333, 0.1851], ["N", 0.3333, 0.6667, 0.1851], ["N", 0.3333, 0.1667, 0.1851], ["N", 0.5, 0.5, 0.1851], ["N", 0.6667, 0.8333, 0.1851], ["N", 0.5, 0.0, 0.1851], ["N", 0.6667, 0.3333, 0.1851], ["N", 0.8333, 0.6667, 0.1851], ["N", 0.8333, 0.1667, 0.1851], ["Ga", 0.0, 0.5, 0.228], ["Ga", 0.1667, 0.8333, 0.228], ["Ga", 0.0, 0.0, 0.228], ["Ga", 0.1667, 0.3333, 0.228], ["Ga", 0.3333, 0.6667, 0.228], ["Ga", 0.3333, 0.1667, 0.228], ["Ga", 0.5, 0.5, 0.228], ["Ga", 0.6667, 0.8333, 0.228], ["Ga", 0.5, 0.0, 0.228], ["Ga", 0.6667, 0.3333, 0.228], ["Ga", 0.8333, 0.6667, 0.228], ["Ga", 0.8333, 0.1667, 0.228], ["N", 0.1667, 0.6667, 0.2421], ["N", 0.3333, 1.0, 0.2421], ["N", 0.1667, 0.1667, 0.2421], ["N", 0.3333, 0.5, 0.2421], ["N", 0.5, 0.8333, 0.2421], ["N", 0.5, 0.3333, 0.2421], ["N", 0.6667, 0.6667, 0.2421], ["N", 0.8333, 1.0, 0.2421], ["N", 0.6667, 0.1667, 0.2421], ["N", 0.8333, 0.5, 0.2421], ["N", 0.0, 0.8333, 0.2421], ["N", 1.0, 0.3333, 0.2421], ["H", 0.3333, 1.0, 0.2644], ["H", 0.1667, 0.1667, 0.2644], ["H", 0.3333, 0.5, 0.2644], ["H", 0.5, 0.8333, 0.2644], ["H", 0.6667, 0.6667, 0.2644], ["H", 0.6667, 0.1667, 0.2644], ["H", 0.8333, 0.5, 0.2644], ["H", 0.0, 0.8333, 0.2644], ["H", 1.0, 0.3333, 0.2644], ["O", 0.5247, 0.5436, 0.7884], ["O", 0.0067, 0.4912, 0.6558], ["Zr", 0.6143, 0.5577, 0.8759], ["O", 0.7306, 0.8345, 0.8228], ["O", 0.2531, 0.9448, 0.7999], ["Zr", 0.9153, 0.9161, 0.7384], ["Zr", 0.8971, 0.2648, 0.8651], ["O", 0.1559, 0.2331, 0.8977], ["O", 0.4995, 0.7635, 0.7721], ["O", 0.0836, 0.7359, 0.7572], ["Zr", 0.6689, 0.0235, 0.9302], ["O", 0.8231, 0.1653, 0.6562], ["O", 0.0091, 0.0023, 0.8518], ["O", 0.651, 0.1801, 0.9106], ["Zr", 0.716, 0.9919, 0.681], ["Zr", 0.3398, 0.9958, 0.9393], ["Lu", 0.3754, 0.8184, 0.8721], ["Zr", 0.1948, 0.16, 0.6814], ["O", 0.4835, 0.6322, 0.8571], ["O", 0.3451, 0.1385, 0.6571], ["O", 0.0038, 0.4423, 0.7644], ["O", 0.2634, 0.8494, 0.9083], ["O", 0.4395, 0.4859, 0.9067], ["O", 0.5068, 0.0018, 0.9596], ["O", 0.0962, 0.9612, 0.7076], ["O", 0.7972, 0.5162, 0.7825], ["Lu", 0.3503, 0.3191, 0.7442], ["O", 0.4352, 0.0057, 0.7623], ["Zr", 0.2883, 0.4511, 0.8737], ["O", 0.6518, 0.0827, 0.7913], ["O", 0.6538, 0.5014, 0.832], ["O", 0.885, 0.2923, 0.8183], ["Zr", 0.4613, 0.6392, 0.6823], ["O", 0.316, 0.8879, 0.7039], ["Zr", 0.4514, 0.0718, 0.6877], ["O", 0.6352, 0.8163, 0.656], ["O", 0.6662, 0.3531, 0.959], ["O", 0.535, 0.8666, 0.906], ["O", 0.2865, 0.5697, 0.7068], ["O", 0.8145, 0.7125, 0.8587], ["O", 0.5783, 0.7923, 0.7145], ["Zr", 0.8164, 0.9022, 0.868], ["O", 0.3103, 0.4317, 0.8268], ["Zr", 0.44, 0.3545, 0.818], ["Lu", 0.188, 0.6789, 0.6817], ["Lu", 0.4838, 0.3556, 0.937], ["O", 0.5047, 0.5238, 0.9619], ["O", 0.9847, 0.8255, 0.8096], ["O", 0.1157, 0.7991, 0.6562], ["O", 0.963, 0.579, 0.9042], ["Zr", 0.7744, 0.3918, 0.8175], ["O", 0.0324, 0.0099, 0.6533], ["O", 0.8116, 0.6578, 0.6546], ["Zr", 0.7839, 0.6882, 0.8088], ["Zr", 0.582, 0.6667, 0.7502], ["O", 0.1753, 0.7945, 0.853], ["O", 0.1985, 0.3043, 0.6554], ["O", 0.037, 0.1614, 0.8031], ["O", 0.7597, 0.3343, 0.8633], ["Zr", 0.0158, 0.2042, 0.9342], ["O", 0.271, 0.142, 0.8418], ["O", 0.335, 0.2214, 0.7858], ["O", 0.3256, 0.6672, 0.9594], ["O", 0.8559, 0.9439, 0.6972], ["Zr", 0.5447, 0.2232, 0.8738], ["Zr", 0.1156, 0.4092, 0.7293], ["Lu", 0.1078, 0.3843, 0.8024], ["Zr", 0.9936, 0.7082, 0.8713], ["O", 0.0955, 0.3828, 0.8559], ["O", 0.5579, 0.2424, 0.8225], ["O", 0.0078, 0.884, 0.9004], ["O", 0.9737, 0.4935, 0.9583], ["O", 0.0894, 0.0111, 0.7624], ["O", 0.8449, 0.699, 0.9603], ["O", 0.0305, 0.5317, 0.7102], ["Zr", 0.8622, 0.3495, 0.6844], ["O", 0.4659, 0.0358, 0.8592], ["O", 0.9941, 0.0237, 0.9584], ["O", 0.763, 0.4132, 0.7149], ["O", 0.7925, 0.0635, 0.8539], ["O", 0.2302, 0.6099, 0.8092], ["O", 0.1815, 0.8374, 0.9611], ["Zr", 0.1776, 0.0792, 0.8803], ["O", 0.8332, 0.1669, 0.959], ["O", 0.6302, 0.0818, 0.7073], ["O", 0.5205, 0.9979, 0.6552], ["O", 0.3432, 0.163, 0.9613], ["Lu", 0.4829, 0.6699, 0.9314], ["O", 0.4539, 0.3552, 0.8644], ["Zr", 0.128, 0.0428, 0.8072], ["O", 0.5114, 0.5147, 0.6586], ["Lu", 0.1203, 0.7254, 0.8053], ["O", 0.9347, 0.5784, 0.8339], ["O", 0.6798, 0.3383, 0.6597], ["O", 0.777, 0.7442, 0.7646], ["Lu", 0.5938, 0.9703, 0.749], ["O", 0.9343, 0.26, 0.7103], ["O", 0.9378, 0.312, 0.9097], ["Lu", 0.8136, 0.0512, 0.8045], ["Zr", 0.8128, 0.3959, 0.9266], ["O", 0.3687, 0.1426, 0.9049], ["O", 0.6578, 0.4316, 0.9041], ["O", 0.6759, 0.8491, 0.9573], ["Lu", 0.237, 0.9495, 0.7444], ["O", 0.3408, 0.673, 0.6539], ["O", 0.1563, 0.3325, 0.9604], ["O", 0.7001, 0.7367, 0.904], ["O", 0.4503, 0.8453, 0.8258], ["Lu", 0.1573, 0.6509, 0.9327], ["Zr", 0.4637, 0.0268, 0.8086], ["Zr", 0.9184, 0.5531, 0.7443], ["O", 0.5175, 0.5121, 0.7193], ["Lu", 0.6767, 0.5071, 0.6867], ["O", 0.1821, 0.266, 0.716], ["Zr", 0.8581, 0.8432, 0.9351], ["Zr", 0.9629, 0.8281, 0.6766], ["O", 0.2389, 0.4164, 0.7636], ["Zr", 0.4282, 0.6606, 0.8118], ["O", 0.3668, 0.1681, 0.7148], ["O", 0.8445, 0.0177, 0.91], ["O", 0.8611, 0.7001, 0.7132], ["O", 0.2761, 0.6021, 0.8973], ["O", 0.8051, 0.9946, 0.7575]]}, "definitions": "The barrier for holes is the channel's valence edge less the insulator's, and that for electrons is the insulator's conduction edge less the channel's. By our own rule, the glass's valence edge passes over one filled level for every 20 anions, which in oxides usually puts it 0.2 to 0.7 eV under the highest, and with nitrogen can put it further. Its conduction edge passes over up to as many empty levels that are spread over fewer than ten atoms.", "run_times": ["r²SCAN and HSE06 on the channel's crystal (4 atoms): 11 s on 16 vCPUs (Intel Xeon).", "melt, quench and vibrations of the glass with PET-MAD, 6 runs (97 atoms): 1,936 to 2,027 s each on 4 vCPUs (AMD EPYC).", "r²SCAN relaxation of the glass in the DFT code, 6 runs (97 atoms): 131 to 505 s each on 16 vCPUs (AMD EPYC, Intel Xeon).", "levels of the glass in the DFT code, once with HSE06 and twice with dielectric-dependent PBE0, 6 runs (97 atoms): 249 to 552 s each on 16 vCPUs (AMD EPYC, Intel Xeon).", "melt and quench of the insulator on the channel with PET-MAD, 10 runs (291 atoms): 719 to 1,577 s each on 16 vCPUs (AMD EPYC, Intel Xeon).", "r²SCAN relaxation of the stack in the DFT code, 10 runs (381 atoms): 461 to 874 s each on 16 vCPUs (AMD EPYC, Intel Xeon)."]}